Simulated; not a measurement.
{"formula": "BiTi8O7", "space_group": "Cmmm", "property": "dilute substitutional solute", "of": {"solute": "Si"}, "method": {"name": "r²SCAN supercell, relaxed in a fixed cell and corrected for its strain", "program": "dft", "known_error": "In pure non-magnetic metals, plain r²SCAN missed 22 measured heats of solution by 0.13 eV on average and up to 0.5, 32 changes of volume by 0.6 Å³ and up to 3.8, with transition metals' the worst, and 18 bindings with a vacancy by 0.07 eV and up to 0.2, and all three heats at saturation were 0.3 to 0.7 eV too high; no compound was checked; no magnet was checked in this functional."}, "notes": ["An element's sites are numbered in the order in which the structure lists them.", "The values leave out spin–orbit coupling.", "The remaining notes are on the crystal's structure and ground state.", "Without a U, r²SCAN can turn an insulating oxide or halide with moments into a metal."], "caution": "The crystal's structure or ground state is in some doubt; see the notes after the results.", "structure": {"cell": {"a": 7.791, "b": 16.871, "c": 3.021}, "sites": [["Bi", "2a", 0, 0, 0], ["Ti", "4h", 0.328, 0, 0.5], ["Ti", "4j", 0, 0.2957, 0.5], ["Ti", "8p", 0.184, 0.1713, 0], ["O", "2b", 0.5, 0, 0], ["O", "4j", 0, 0.1778, 0.5], ["O", "8q", 0.1777, 0.3795, 0.5]], "relaxed_in": "r²SCAN", "starting_structure": "a calculated one from the Materials Project"}, "values": {"replaces": "Bi", "heat_of_solution_from_its_element_eV": -1.03, "chemical_potential_of_the_replaced_atom_for_that_heat_from_its_element_eV": -0.05, "heat_of_solution_at_saturation_eV": 0.72, "change_of_volume_Å3_per_solute_atom": -8.6}, "ground_state": {"method": "r²SCAN", "program": "dft", "energy_above_hull_meV_per_atom": 28, "magnetic_order": "ferromagnetic", "kind_of_order_is_decided_in_this_method": false}, "notes_on_the_results": {"notes": ["One atom of Si took the place of one of Bi or O or Ti in a ferromagnetic supercell of 64 atoms that repeats every 9.8 Å, and the atoms were relaxed in the fixed cell. Each of seven unlike sites was calculated.", "Its heat of solution on Bi is −1.03 eV, counted from Si (space group Fd-3m), so dissolving it gives off heat. By these energies the host lies above a mixture of other phases, and so can't grow in equilibrium. The conditions that those would set stand in for its growth, with a chemical potential, counted from the element at 0 K, of −0.05 eV for Bi. The heat would be 1.66 eV on O1, 2.62 eV on Ti2, 2.72 eV on Ti3, 2.92 eV on Ti1, 3.18 eV on O3 and 3.18 eV on O2. At saturation the heat on Bi is 0.72 eV, with chemical potentials, counted from the elements at 0 K, of −1.75 eV for Si and −0.05 eV for Bi, in equilibrium with solid Ti₅Bi₄ from Alexandria, solid Ti₈Bi₉ from the Materials Project and solid Ti₄SiBi₂ (structure by analogy). That heat depends on how stable solid Ti₅Bi₄ and solid Ti₄SiBi₂ really are, for which only a predicted structure was used. The higher the heat at saturation, the less dissolves. The host lies 28 meV per atom above its competing phases of other formulas, and is taken as level with them for the chemical potentials, which is a convention: setting them by the host and some of those phases could move a heat by many times that much.", "With the Si on Bi, relaxing moves the nearest atoms: 8 Ti by 0.09 to 0.22 Å inwards; 2 Bi by 0.09 Å inwards; 4 O by under 0.01 Å. The Si stays on the site, and as nearest neighbours has 8 Ti at 2.75 to 3.13 Å, 2 Bi at 2.93 Å and 4 O at 3.35 Å. By the cell's stress and the host's bulk modulus, each atom of Si would shrink the crystal by 8.6 Å³, or 69% of a mean atom's volume. For the fixed cell's strain, 0.04 eV has been taken off its energy there. For a large misfit, larger cells changed the heats by up to 0.2 eV in our three tests, and may change them by more. The Si has next to no moment. It changes the crystal's net moment by −0.56 μB.", "On O1 the Si would change the volume by +9.8 Å³, ends 0.85 Å off the site, and has 4 Ti at 2.40 Å and 4 O at 2.56 Å. On Ti2 it would change the volume by −3.2 Å³, and has 3 O at 1.79 to 2.45 Å. On Ti3 it would change the volume by +0.5 Å³, ends 0.58 Å off the site, and has 2 O at 1.74 Å. On Ti1 it would change the volume by +0.6 Å³, and has 4 O at 1.73 to 2.33 Å.", "No site between the atoms was calculated. Each cell was relaxed again after the Si had been pushed 0.3 Å off its place, so that no symmetry could hold it. That lowered the cell's energy by 0.34 eV for the lone Si on O1 and 0.03 eV for the lone Si on Ti1, and the results above are for those forms. A lower form may still have been missed. Zero-point motion and the entropy of vibrations are left out.", "The remaining notes are on the crystal's structure and ground state.", "The magnetic order is undecided, since the lowest states are too close to rank with confidence. DFT often gives a metal weak moments that the real one lacks, so this one's may not be real."]}, "run_times": {"this_property": ["Choice of a supercell: 2 s on 16 vCPUs (AMD EPYC).", "r²SCAN single point (16 atoms, 768 k-points, spin-polarised): 1.9 min on 16 vCPUs (AMD EPYC).", "r²SCAN single point, 18 runs: from 1.7 min (64 atoms, 192 k-points) to 40 min (64 atoms, 192 k-points, spin-polarised) on 16 vCPUs, summing to 2.4 h.", "r²SCAN relaxation in a fixed cell, 24 runs (64 atoms, 3×3×3 k-mesh): from 90 s (spin-polarised, 9 steps) to 16 min (spin-polarised, 18 steps) on 16 vCPUs (AMD EPYC), summing to 2.1 h.", "Together these used 72 vCPU-hours.", "Its runs, timed or not, include those on the perfect crystal, but not any shared ones behind its elements' energies and its competing phases."]}}